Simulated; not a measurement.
{"material": "amorphous Si₇₀Ge₂₀Sr₁₀ oxide", "nominal_atomic_percent": {"Ge": 6.9, "O": 65.52, "Si": 24.14, "Sr": 3.45}, "how_its_cells_were_made": "The learned potential PET-MAD-S 1.6 cooled 6 melts of about 100 atoms (starting temperature 4000 to 4400 K) at 88 to 98 K/ps, with its pressure corrected to DFT's, to 45% of their starting temperature, and then to 300 K in a few ps. VASP, in r²SCAN+rVV10 without spin, then relaxed each glass's atoms and volume at 0 K. Springs kept the hot anions from pairing. So fast a quench leaves more disorder than a real glass has, and the composition may really crystallise or unmix.", "cell": "Number 1 of 6. One cell's values scatter about the glass's.", "atoms_in_the_cell": {"Ge": 7, "O": 65, "Si": 24, "Sr": 3}, "structure": {"method": "A learned potential's quench, last relaxed in r²SCAN+rVV10 by our DFT code.", "cubic_cell_side_angstrom": 11.3, "positions_angstrom": {"Ge": [[2.36, 8.98, 6.19], [9.11, 6.46, 8.24], [6.49, 0.09, 9.0], [2.98, 4.22, 8.01], [4.22, 4.88, 3.57], [5.65, 9.17, 6.9], [2.21, 0.85, 0.34]], "O": [[2.22, 9.55, 3.07], [4.1, 8.75, 6.25], [9.93, 2.25, 8.64], [4.55, 9.8, 1.09], [11.28, 8.07, 0.94], [6.66, 9.09, 5.46], [1.98, 1.81, 10.21], [1.04, 7.56, 9.73], [2.12, 10.56, 5.53], [9.65, 4.81, 8.42], [2.66, 4.43, 6.36], [0.18, 10.94, 3.8], [1.65, 4.21, 9.18], [3.65, 1.3, 1.27], [5.54, 5.62, 2.59], [6.27, 7.67, 10.93], [0.0, 3.3, 11.13], [4.3, 5.22, 8.65], [3.64, 2.57, 8.07], [8.55, 6.86, 9.86], [1.7, 6.41, 7.32], [10.52, 7.41, 7.86], [10.91, 3.5, 6.41], [9.64, 1.53, 4.25], [7.98, 6.58, 6.84], [0.98, 5.29, 4.77], [5.33, 1.64, 3.1], [5.44, 3.91, 4.54], [0.8, 1.23, 1.35], [6.62, 1.74, 5.37], [9.7, 2.41, 1.76], [1.4, 5.91, 0.34], [7.8, 1.0, 9.83], [10.09, 0.98, 11.0], [5.05, 0.82, 9.77], [6.62, 8.01, 2.84], [1.83, 7.63, 5.18], [8.14, 0.65, 7.17], [4.14, 5.64, 11.26], [8.78, 9.49, 6.85], [2.52, 3.73, 0.46], [3.64, 6.03, 4.8], [6.56, 5.25, 10.21], [7.75, 5.86, 4.02], [2.67, 0.89, 3.65], [9.92, 5.69, 5.57], [9.03, 7.93, 4.78], [5.01, 3.28, 10.23], [2.61, 8.1, 0.5], [3.34, 3.36, 3.12], [2.33, 10.56, 11.04], [9.85, 10.95, 8.8], [8.33, 3.24, 6.77], [8.89, 10.41, 4.37], [4.19, 9.02, 9.9], [3.04, 5.75, 2.36], [7.73, 6.16, 1.19], [1.38, 8.97, 7.62], [6.66, 10.01, 10.08], [7.67, 2.93, 3.28], [10.25, 3.94, 3.78], [6.05, 8.16, 8.27], [5.78, 10.82, 7.49], [10.53, 0.06, 6.21], [6.22, 2.15, 8.01]], "Si": [[7.37, 6.46, 10.93], [8.27, 9.24, 5.32], [10.92, 4.52, 5.13], [3.68, 1.84, 2.84], [1.13, 7.49, 0.05], [3.44, 9.4, 0.02], [9.28, 2.75, 3.27], [7.3, 2.0, 6.79], [9.75, 3.46, 7.57], [4.99, 4.91, 10.1], [6.94, 6.48, 2.66], [0.82, 7.52, 8.15], [6.26, 2.64, 4.07], [2.2, 5.95, 5.71], [9.42, 1.02, 9.56], [10.18, 0.09, 4.63], [2.8, 5.29, 0.84], [1.86, 10.81, 3.94], [4.89, 2.25, 9.0], [5.76, 8.67, 9.8], [8.54, 6.44, 5.29], [9.4, 10.91, 7.27], [10.82, 2.01, 0.69], [1.52, 3.35, 10.53]], "Sr": [[5.99, 0.28, 0.9], [0.19, 8.06, 3.22], [4.19, 8.05, 2.89]]}}, "density": {"method": "The volume that VASP's r²SCAN+rVV10 gave after the learned potential's quench.", "known_error": "It was 4% from the measured density (root mean square) in 45 oxide glasses and dense films.", "g_per_cm3": 2.86}, "thermal_conductivity": {"method": "Calculated by the harmonic theory of Allen and Feldman, in r²SCAN+rVV10 without spin, by our plane-wave PAW DFT code. That relaxed the cell's atoms again at its volume, to 0.003 eV/Å, and found its force constants by perturbation theory, at 500 eV and Γ. They were interpolated to 4×4×4 wavevectors, with the long-ranged forces of the Born charges. A mode's diffusivity sums its couplings to the others by the heat flux, and we gave that sum's delta function a Gaussian's standard deviation of 1.4 meV, which is four spacings of the lower half of the modes. The modes have Bose–Einstein statistics, and the structure is frozen at every temperature. Anharmonicity, the long free paths of sound waves, any electrons' heat and a film's interfaces are left out.", "known_error": "It usually reads low, and it failed its check on films. For about 55 bulk oxide glasses at room temperature, it gave a median 0.8 of the measured value, and 0.65 to 1.1 for eight in ten. About a quarter of those were measured as diffusivities, which we multiplied by our own heat capacities. For 19 oxide and nitride films the median was 0.8 too, but that range was 0.5 to 1.6, and it predicted the changes between one laboratory's films no better than assuming none. In–Zn and In–Ga–Zn oxides read 0.45 to 0.75, and no oxide of Hf or Zr could be checked. Other temperatures are nearly unchecked, and the cold values can be much lower still, as Si₃N₄'s was at 100 K.", "at_300_k_w_per_m_k": 0.69, "along_x_y_and_z_at_300_k_w_per_m_k": [0.713, 0.652, 0.707], "by_temperature_w_per_m_k": {"100 K": 0.375, "150 K": 0.5, "200 K": 0.584, "250 K": 0.645, "300 K": 0.69, "400 K": 0.753, "500 K": 0.794, "600 K": 0.82}}, "dielectric_response": {"method": "Perturbation theory in r²SCAN+rVV10 by our DFT code, on a shifted 2×2×2 mesh, with the ions' part from the harmonic modes at Γ. One soft mode can dominate that part in a cell.", "known_error": "These weren't themselves checked against measurements. In 356 oxide cells both constants were a median 2% above those of a method in VASP, whose static constant erred by about 25% against measured oxides. That one was 1.6 to 1.8 times too high for five of nine films with much La or Zr, and only 0.4 to 0.6 of the four highest measured constants, those of Nb₂O₅, SrTa₂O₆, LaLuO₃ and a bismuth borate.", "electronic_dielectric_constant": 2.38, "static_dielectric_constant": 5.67, "mean_born_charges_e": {"Ge": 3.27, "O": -1.64, "Si": 3.2, "Sr": 2.39}}, "run_times": ["r²SCAN+rVV10 relaxation, perturbation theory with a field and Allen–Feldman sums in our DFT code (99 atoms): 420 s on 16 vCPUs (AMD EPYC)."]}